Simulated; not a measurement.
{"formula": "Bi10O12(SeO4)3", "space_group": "C2", "property": "surface energy and band edges", "of": {"face": "(1 0 0)", "terminations": ["O, with Bi at 0.42 Å beneath it as cut", "BiO, with O at 0.53 Å beneath it as cut"]}, "method": {"name": "r²SCAN on a slab, with HSE06 for the band edges that are marked so", "program": "dft", "known_error": "In our tests on ten faces, ionisation energies were on average 0.4 eV off in HSE06 and 0.8 in r²SCAN, and up to 1.1 and 1.7 too low (MgO), and seven faces' affinities 0.3 and 0.4 eV off on average, and up to 0.9 and 1.2; the surface energy is untested."}, "notes": ["The band edges are the crystal's own, and leave out the face's states in the gap, which either side may hold.", "The cut breaks 10.3 Bi–O (2.26 to 2.63 Å) bonds per nm², besides 6.2 Bi–O (2.80 to 2.95 Å) contacts, for the two new faces together.", "The slab's two sides differ, so its energy and stress are their means, and any pair of numbers is in the order of the terminations.", "The slab is bare and stoichiometric. A learned potential (PET-OMat) chose its cut and starting positions, from which r²SCAN relaxed it, with its middle held. A reconstruction may have been missed.", "The remaining notes are on the crystal's structure and ground state.", "With spin–orbit coupling a gap in r²SCAN is usually too narrow, so it needn't be nearer the real one than the gap without."], "caution": "The crystal's structure or ground state is in some doubt; see the notes after the results.", "values": {"mean_surface_energy_J_per_m2": 0.44, "ionisation_energy_eV": [6.74, 6.4], "electron_affinity_eV": [3.6, 3.26], "ionisation_energy_hse06_eV": [7.24, 6.9], "electron_affinity_hse06_eV": [3.33, 2.99], "filled_surface_states_above_valence_top_eV": 0.19, "mean_tensile_surface_stress_averaged_over_directions_N_per_m": -0.3, "outer_atoms_move_out_from_slab_middle_A": [{"O": -0.27}, {"O": 0.12, "Bi": -0.34}]}, "structure": {"cell": {"a": 23.791, "b": 5.706, "c": 8.502, "beta": 97}, "sites": [["Bi", "4c", 0.0347, 0, 0.3156], ["Bi", "4c", 0.077, 0.4985, 0.5877], ["Bi", "4c", 0.1463, 0.4959, 0.2398], ["Bi", "4c", 0.1933, 0.9236, 0.5443], ["Bi", "4c", 0.2412, 0.4961, 0.8152], ["Se", "2a", 0, 0.4875, 0], ["Se", "4c", 0.1304, 0.9728, 0.9177], ["O", "2b", 0, 0.2064, 0.5], ["O", "2b", 0, 0.7231, 0.5], ["O", "4c", 0.0201, 0.3278, 0.8553], ["O", "4c", 0.0526, 0.6543, 0.079], ["O", "4c", 0.0798, 0.9031, 0.7759], ["O", "4c", 0.1007, 0.274, 0.3942], ["O", "4c", 0.1077, 0.7578, 0.4154], ["O", "4c", 0.1127, 0.0972, 0.0794], ["O", "4c", 0.1686, 0.7366, 0.9735], ["O", "4c", 0.1739, 0.1518, 0.8371], ["O", "4c", 0.1771, 0.5726, 0.6336], ["O", "4c", 0.2207, 0.7593, 0.3395], ["O", "4c", 0.2235, 0.2758, 0.3129]], "relaxed_in": "r²SCAN", "starting_structure": "a guess, made by putting other elements into another crystal's structure, and relaxing or resizing it with learned potentials", "slab": {"atoms": 74, "thickness_A": 23.6, "surface_cell": {"a": 5.71, "b": 8.5, "gamma": 90.0}}}, "ground_state": {"method": "r²SCAN", "program": "dft", "energy_above_hull_meV_per_atom": 0, "magnetic_order": "none"}, "notes_on_the_results": {"notes": ["The values leave out spin–orbit coupling, which takes the crystal's gap from 3.14 to 2.86 eV, and can move both band edges.", "The remaining notes are on the crystal's structure and ground state.", "The ground state's band edges weren't searched for again with spin–orbit coupling, so its gap with that may be too wide.", "Without spin–orbit coupling, a wide gap in r²SCAN of an oxide of Bi is typically within about 10% of the measured edge of absorption."]}, "run_times": {"this_property": ["The learned potential PET-OMat, first guess at the structure, which DFT may not use (37 atoms): 12 s on 4 vCPUs (AMD EPYC).", "The learned potential PET-OMat, screening and relaxations of candidate slabs, 6 runs: from 2.2 min (at most 128 atoms, 1 face) to 13 min (at most 128 atoms, 13 faces) on 16 vCPUs (AMD EPYC), summing to 31 min.", "r²SCAN single point, 22 runs: from 12 s (37 atoms, 12 k-points, cell with vacuum) to 7.2 min (111 atoms, 40 k-points, cell with vacuum) on 16 vCPUs (AMD EPYC), summing to 51 min.", "r²SCAN relaxation in a fixed cell, 5 runs (cell with vacuum): from 35 s (37 atoms, 6 k-points, 9 steps) to 7.7 min (111 atoms, 21 k-points, 9 steps) on 16 vCPUs, summing to 14 min.", "r²SCAN single point with band energies, 2 runs (cell with vacuum): 2.2 min (74 atoms, 12 k-points, bands at 29 k-points) and 8.4 min (111 atoms, 40 k-points, bands at 22 k-points) on 16 vCPUs (AMD EPYC).", "r²SCAN single point with band energies, 2 runs (37 atoms, 15 k-points, bands at 1 k-point): 34 s each on 4 vCPUs (Intel Xeon).", "HSE06 single point with band energies (37 atoms, 15 k-points, bands at 6 k-points): 66 s on 16 vCPUs (AMD EPYC).", "HSE06 single point, 2 runs (cell with vacuum): 1.9 min (37 atoms, 6 k-points) and 12 min (74 atoms, 8 k-points) on 16 vCPUs.", "Together these used 32 vCPU-hours.", "These runs were for 6 cuts of its faces together."]}}